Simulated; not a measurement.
{"series": "Ions by the loss of OMe from Si(NH2)(OMe)ₙ, in the gas", "what_changes": "the number of OMe ligands, n", "about": "These values are gathered from the members' own records, and the series may have further members that aren't given here. A pair of members is compared in the methods that have both. The methods disagree on it if two put it in opposite orders, each by more than any stated margin, and it's otherwise too close to tell if one is within that margin. Signs are counted likewise. A percentage is null where the mean size is within the margin. Agreement between methods doesn't show that they're right.", "quantities": [{"quantity": "the threshold at 0 K of dissociative attachment, with the electron on what is lost, in eV", "methods_and_checks": ["A threshold is the least energy that an electron has to bring for the parts at rest, with no barrier or resonance calculated, and a negative one means that the step gives out energy. Single points in PySCF, in a triple-zeta basis with diffuse functions (quadruple zeta for CCSD(T)), on ωB97X-D3(BJ) structures, with a shared spin–orbit shift and, unless the value is vertical, zero-point energy. A member may never have been made. Each ion has the lowest form that any start reached. Other isomers weren't searched for, and may lie lower. Thresholds of attachment aren't checked against measurements."], "members": [{"member": "e⁻ + Si(NH2)(OMe) → Si(NH2) + OCH3⁻", "ωB97M-V": 3.16, "PBE0-D3(BJ)": 2.98, "r²SCAN-D4": 2.94, "B2GP-PLYP-D3(BJ)": 3.1, "CCSD(T)": 3.1}, {"member": "e⁻ + Si(NH2)(OMe)2 → Si(NH2)(OMe) + OCH3⁻", "ωB97M-V": 1.12, "PBE0-D3(BJ)": 1.37, "r²SCAN-D4": 1.45, "B2GP-PLYP-D3(BJ)": 1.32, "CCSD(T)": 1.27}, {"member": "e⁻ + Si(NH2)(OMe)3 → Si(NH2)(OMe)2 + OCH3⁻", "ωB97M-V": 3.86, "PBE0-D3(BJ)": 3.6, "r²SCAN-D4": 3.53, "B2GP-PLYP-D3(BJ)": 3.77, "CCSD(T)": 3.84}], "agreement": {"margin": 0.05, "all methods": {"on_each_member's_sign": {"agree": 3, "disagree": 0}, "on_each_pair's_order": {"agree": 3, "disagree": 0}}, "PBE0-D3(BJ) against ωB97M-V": {"on_each_member's_sign": {"agree": 3, "disagree": 0}, "on_each_pair's_order": {"agree": 3, "disagree": 0}, "mean_difference": -0.0633, "mean_absolute_difference_as_percent_of_the_mean_size": 8.5, "mean_absolute_difference_in_changes_between_members_as_percent_of_their_mean_size": 18.6}, "r²SCAN-D4 against ωB97M-V": {"on_each_member's_sign": {"agree": 3, "disagree": 0}, "on_each_pair's_order": {"agree": 3, "disagree": 0}, "mean_difference": -0.0733, "mean_absolute_difference_as_percent_of_the_mean_size": 10.8, "mean_absolute_difference_in_changes_between_members_as_percent_of_their_mean_size": 24.1}, "B2GP-PLYP-D3(BJ) against ωB97M-V": {"on_each_member's_sign": {"agree": 3, "disagree": 0}, "on_each_pair's_order": {"agree": 3, "disagree": 0}, "mean_difference": 0.0167, "mean_absolute_difference_as_percent_of_the_mean_size": 4.3, "mean_absolute_difference_in_changes_between_members_as_percent_of_their_mean_size": 10.6}, "CCSD(T) against ωB97M-V": {"on_each_member's_sign": {"agree": 3, "disagree": 0}, "on_each_pair's_order": {"agree": 3, "disagree": 0}, "mean_difference": 0.0233, "mean_absolute_difference_as_percent_of_the_mean_size": 2.8, "mean_absolute_difference_in_changes_between_members_as_percent_of_their_mean_size": 7.7}}}, {"quantity": "the threshold at 0 K of dissociative ionisation, in eV", "methods_and_checks": ["A threshold is the least energy that an electron has to bring for the parts at rest, with no barrier or resonance calculated, and a negative one means that the step gives out energy. Single points in PySCF, in a triple-zeta basis with diffuse functions (quadruple zeta for CCSD(T)), on ωB97X-D3(BJ) structures, with a shared spin–orbit shift and, unless the value is vertical, zero-point energy. A member may never have been made. Each ion has the lowest form that any start reached. Other isomers weren't searched for, and may lie lower. The check that follows covers only the members that are marked as within it. On 16 measured thresholds of dissociative ionisation (of halomethanes, three hydrides and three carbonyls), ωB97M-V is off by a mean of 0.25 eV (2.1%), which passes the limit of 3% that was set beforehand, as do its trends."], "members": [{"member": "e⁻ + Si(NH2)(OMe) → Si(NH2)⁺ + OCH3 + 2 e⁻", "ωB97M-V": 11.25, "PBE0-D3(BJ)": 11.32, "r²SCAN-D4": 11.36, "B2GP-PLYP-D3(BJ)": 11.39, "CCSD(T)": 11.47}, {"member": "e⁻ + Si(NH2)(OMe)2 → Si(NH2)(OMe)⁺ + OCH3 + 2 e⁻", "ωB97M-V": 10.97, "PBE0-D3(BJ)": 10.94, "r²SCAN-D4": 10.92, "B2GP-PLYP-D3(BJ)": 11.05, "CCSD(T)": 11.2}, {"member": "e⁻ + Si(NH2)(OMe)3 → Si(NH2)(OMe)2⁺ + OCH3 + 2 e⁻", "ωB97M-V": 11.01, "PBE0-D3(BJ)": 10.88, "r²SCAN-D4": 10.87, "B2GP-PLYP-D3(BJ)": 11.01, "CCSD(T)": 11.17}], "agreement": {"margin": 0.05, "all methods": {"on_each_member's_sign": {"agree": 3, "disagree": 0}, "on_each_pair's_order": {"agree": 2, "disagree": 0, "too_close_to_tell": 1}}, "PBE0-D3(BJ) against ωB97M-V": {"on_each_member's_sign": {"agree": 3, "disagree": 0}, "on_each_pair's_order": {"agree": 2, "disagree": 0, "too_close_to_tell": 1}, "mean_difference": -0.03, "mean_absolute_difference_as_percent_of_the_mean_size": 0.7, "mean_absolute_difference_in_changes_between_members_as_percent_of_their_mean_size": 71.4}, "r²SCAN-D4 against ωB97M-V": {"on_each_member's_sign": {"agree": 3, "disagree": 0}, "on_each_pair's_order": {"agree": 2, "disagree": 0, "too_close_to_tell": 1}, "mean_difference": -0.0267, "mean_absolute_difference_as_percent_of_the_mean_size": 0.9, "mean_absolute_difference_in_changes_between_members_as_percent_of_their_mean_size": 89.3}, "B2GP-PLYP-D3(BJ) against ωB97M-V": {"on_each_member's_sign": {"agree": 3, "disagree": 0}, "on_each_pair's_order": {"agree": 2, "disagree": 0, "too_close_to_tell": 1}, "mean_difference": 0.0733, "mean_absolute_difference_as_percent_of_the_mean_size": 0.7, "mean_absolute_difference_in_changes_between_members_as_percent_of_their_mean_size": 50.0}, "CCSD(T) against ωB97M-V": {"on_each_member's_sign": {"agree": 3, "disagree": 0}, "on_each_pair's_order": {"agree": 2, "disagree": 0, "too_close_to_tell": 1}, "mean_difference": 0.203, "mean_absolute_difference_as_percent_of_the_mean_size": 1.8, "mean_absolute_difference_in_changes_between_members_as_percent_of_their_mean_size": 25.0}}}, {"quantity": "the threshold at 0 K of dissociative attachment, with the electron on what remains, in eV", "methods_and_checks": ["A threshold is the least energy that an electron has to bring for the parts at rest, with no barrier or resonance calculated, and a negative one means that the step gives out energy. Single points in PySCF, in a triple-zeta basis with diffuse functions (quadruple zeta for CCSD(T)), on ωB97X-D3(BJ) structures, with a shared spin–orbit shift and, unless the value is vertical, zero-point energy. A member may never have been made. Each ion has the lowest form that any start reached. Other isomers weren't searched for, and may lie lower. Thresholds of attachment aren't checked against measurements."], "members": [{"member": "e⁻ + Si(NH2)(OMe) → Si(NH2)⁻ + OCH3", "note": "The singlet of Si(NH2)⁻ lies too close to its triplet to be sure of its spin.", "ωB97M-V": 4.7, "PBE0-D3(BJ)": 4.25, "r²SCAN-D4": 4.16, "B2GP-PLYP-D3(BJ)": 4.65, "CCSD(T)": 4.62}, {"member": "e⁻ + Si(NH2)(OMe)2 → Si(NH2)(OMe)⁻ + OCH3", "ωB97M-V": 3.19, "PBE0-D3(BJ)": 3.13, "r²SCAN-D4": 3.18, "B2GP-PLYP-D3(BJ)": 3.38, "CCSD(T)": 3.33}, {"member": "e⁻ + Si(NH2)(OMe)3 → Si(NH2)(OMe)2⁻ + OCH3", "ωB97M-V": 3.99, "PBE0-D3(BJ)": 3.89, "r²SCAN-D4": 3.91, "B2GP-PLYP-D3(BJ)": 4.17, "CCSD(T)": 4.14}], "agreement": {"margin": 0.05, "all methods": {"on_each_member's_sign": {"agree": 3, "disagree": 0}, "on_each_pair's_order": {"agree": 3, "disagree": 0}}, "PBE0-D3(BJ) against ωB97M-V": {"on_each_member's_sign": {"agree": 3, "disagree": 0}, "on_each_pair's_order": {"agree": 3, "disagree": 0}, "mean_difference": -0.203, "mean_absolute_difference_as_percent_of_the_mean_size": 5.1, "mean_absolute_difference_in_changes_between_members_as_percent_of_their_mean_size": 25.8}, "r²SCAN-D4 against ωB97M-V": {"on_each_member's_sign": {"agree": 3, "disagree": 0}, "on_each_pair's_order": {"agree": 3, "disagree": 0}, "mean_difference": -0.21, "mean_absolute_difference_as_percent_of_the_mean_size": 5.3, "mean_absolute_difference_in_changes_between_members_as_percent_of_their_mean_size": 35.1}, "B2GP-PLYP-D3(BJ) against ωB97M-V": {"on_each_member's_sign": {"agree": 3, "disagree": 0}, "on_each_pair's_order": {"agree": 3, "disagree": 0}, "mean_difference": 0.107, "mean_absolute_difference_as_percent_of_the_mean_size": 3.5, "mean_absolute_difference_in_changes_between_members_as_percent_of_their_mean_size": 15.9}, "CCSD(T) against ωB97M-V": {"on_each_member's_sign": {"agree": 3, "disagree": 0}, "on_each_pair's_order": {"agree": 3, "disagree": 0}, "mean_difference": 0.07, "mean_absolute_difference_as_percent_of_the_mean_size": 3.1, "mean_absolute_difference_in_changes_between_members_as_percent_of_their_mean_size": 15.2}}}]}